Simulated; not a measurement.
{"formula": "K3AsS3", "space_group": "P2_13", "property": "spin–orbit splittings at the band edges", "method": {"name": "r²SCAN with spin–orbit coupling", "program": "dft", "known_error": "In our tests on 11 semiconductors with no atom heavier than tellurium, r²SCAN's split-off energies were typically 5% under the measured ones (in Carrier and Wei, arXiv:cond-mat/0403409), while its gaps are usually too narrow, and its spin splittings have had only one test against measurement (Sakano et al., arXiv:1205.3005)."}, "notes": ["The bands, and so the gap, were made self-consistent with spin–orbit coupling, with no atom moved.", "Coordinates of k are in the reciprocal axes of the conventional cell.", "The remaining notes are on the crystal's structure and ground state.", "The gap in r²SCAN+rVV10 is typically 20 to 30% too narrow, by our tests."], "values": {"r²SCAN_gap_without_the_coupling_eV": 2.97, "r²SCAN_gap_with_the_coupling_eV": 2.96, "valence_top_at": "near k = (0.33, 0, 0)", "conduction_bottom_at": "near k = (0.25, 0.25, 0.25)", "valence_spin_splitting_meV": 6, "conduction_spin_splitting_meV": 10}, "structure": {"cell": {"a": 9.294}, "sites": [["K", "4a", 0.0742, 0.0742, 0.0742], ["K", "4a", 0.3116, 0.3116, 0.3116], ["K", "4a", 0.8148, 0.8148, 0.8148], ["As", "4a", 0.5248, 0.5248, 0.5248], ["S", "12b", 0.0064, 0.2073, 0.4029]], "relaxed_in": "r²SCAN+rVV10", "starting_structure": "a calculated one from the Materials Project"}, "ground_state": {"method": "r²SCAN+rVV10", "program": "dft", "energy_above_hull_meV_per_atom": 0, "magnetic_order": "none"}, "notes_on_the_results": {"notes": ["Without the coupling, neither edge is a threefold level that lies clear of the other bands, so no split-off energy is given.", "Spins at the valence edge: the band's two branches lie 5.6 meV apart. The edge lies 0.113 Å⁻¹ from X, where time reversal makes them meet, and 8.4 meV higher than the band there. That is more than the splitting, so the edge has been moved by something else, and no linear coefficient describes it. Close to X the band's branches part by 2αk, with α of 0.19 eV Å along [1 0 0] and next to nothing across it, which doesn't count as the edge's.", "Spins at the conduction edge: the band's two branches lie 10 meV apart. The edge is a valley away from the k-points at which time reversal makes them meet, so it has no linear coefficient. Of such points the band comes nearest to the edge at X, 10 meV higher, near which its branches part by 2αk, with α of 0.13 eV Å along [1 0 0] and next to nothing across it."]}, "run_times": {"this_property": ["r²SCAN single point, 2 runs (28 atoms): 25 s (3×3×3 k-mesh) and 39 s (54 k-points) on 4 vCPUs (AMD EPYC).", "r²SCAN single point with band energies, 2 runs (28 atoms, 3×3×3 k-mesh): 24 s (bands at 23 k-points) and 26 s (bands at 33 k-points) on 16 vCPUs (AMD EPYC).", "r²SCAN+SOC single point with band energies (28 atoms, 3×3×3 k-mesh, with a search for the band edges over many further k-points): 2.0 min on 16 vCPUs (AMD EPYC).", "Together these used 49 vCPU-minutes."]}}